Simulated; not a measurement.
{"formula": "Ba2Mn2Sb2O", "space_group": "P6_3/mmc", "property": "phonon spectrum", "method": {"name": "harmonic phonons by finite displacements in r²SCAN+rVV10", "program": "The DFT code for the forces and phonopy 4.13 for the interpolation, with our own scripts for the force constants and sums", "known_error": "In our tests of r²SCAN on magnetic insulators, mostly with a U, the highest optical frequency at Γ, without any longitudinal shift, was typically 1% from the measured one and at worst 35% (17 crystals), and the entropy, which lacks the spins' part, up to 22% too low (4)."}, "notes": ["The force constants are from frozen waves at 6 distinct wavevectors, on a superlattice that is at least 9 Å across. One 10.5 Å across wasn't run, since it might have passed our limits on one calculation's memory, time or number of runs.", "Its magnetic state has less symmetry than its space group, as has any distortion that comes with it, which can split modes, and where it makes two kinds of one named point, the softer is listed.", "The LO–TO splitting is from Born charges and ε∞ found by perturbation theory with PBEsol+U, on the crystal as relaxed in PBEsol+U, with a U of 3.9 eV on Mn, so the longitudinal modes and the highest frequency are less sure than the rest.", "The optical frequencies at Γ are without the shift of the longitudinal modes.", "On a superlattice under 10 Å across the displacements may be off by 5% or more, since it has few of the long waves on which they rest.", "The sums over the modes are given whether or not the crystal survives to each temperature, and leave out anharmonicity, thermal expansion and the spins' part.", "An instability between the calculated wavevectors could be missed, as could a weak one to a uniform strain.", "The Debye temperature is that of a Debye spectrum with the same mean frequency, and can lie far from the usual one, which rests on the sound waves.", "The dispersion's lines are in the reciprocal axes of the conventional cell, and run from Γ up to the wave that doubles the primitive cell. A point with * is interpolated, which is least sure for the lowest branches, and can make a real mode imaginary. At ζ = 0 the longitudinal modes have their shift for that direction. On a superlattice under 10 Å across, a low mode with * can be off by half or more, as one was in our test of HfVGe. The moments make some equivalent directions unlike. Each line is only one of those, and its indices don't say which.", "The values leave out spin–orbit coupling.", "The remaining notes are on the crystal's structure and ground state.", "A non-collinear magnetic order, of which none was calculated, may be lower.", "Without a U, the gap in r²SCAN+rVV10 of a compound with moments on an open d shell can be several times too narrow.", "r²SCAN+rVV10 can choose the wrong magnetic order, or give one to a crystal that really has none."], "caution": "The crystal's structure or ground state is in some doubt; see the notes after the results.", "structure": {"cell": {"a": 4.703, "c": 19.81}, "sites": [["Ba", "2a", 0, 0, 0], ["Ba", "2b", 0, 0, 0.25], ["Mn", "4f", "1/3", "2/3", 0.1506], ["Sb", "4f", "1/3", "2/3", 0.6147], ["O", "2c", "1/3", "2/3", 0.25]], "relaxed_in": "r²SCAN+rVV10", "starting_structure": "a measured one from the Crystallography Open Database"}, "values": {"has_imaginary_modes": false, "highest_frequency_cm-1": 600, "optical_frequencies_at_gamma_cm-1": [38, 38, 46, 46, 54, 65, 72, 72, 76, 76, 90, 90, 99, 102, 102, 104, 104, 105, 111, 118, 132, 148, 149, 181, 181, 182, 182, 183, 183, 184, 185, 231, 231, 266, 266, 268, 269, 559, 598], "highest_longitudinal_frequency_at_gamma_cm-1": 600, "frequencies_at_zone_boundary_cm-1": {"A": [21, 21, 21, 21, 30, 30, 60, 60, 60, 60, 84, 84, 85, 85, 85, 85, 103, 103, 103, 103, 114, 114, 133, 133, 149, 149, 181, 181, 182, 182, 183, 183, 184, 184, 231, 231, 266, 266, 269, 269, 598, 598], "M": [53, 61, 65, 65, 66, 76, 78, 79, 79, 84, 85, 88, 92, 96, 97, 99, 104, 107, 109, 110, 110, 112, 128, 128, 149, 150, 175, 176, 177, 177, 180, 181, 185, 187, 235, 235, 262, 262, 301, 302, 528, 529], "L": [56, 56, 65, 65, 71, 71, 78, 78, 81, 81, 90, 90, 92, 92, 98, 98, 106, 106, 110, 110, 111, 111, 128, 128, 150, 150, 176, 176, 177, 177, 180, 180, 186, 186, 235, 235, 262, 262, 302, 302, 529, 529]}, "dispersion_cm-1": {"(ζ, 0, 0)": {"ζ = 0": [0, 0, 0, 38, 38, 46, 46, 54, 65, 72, 73, 76, 76, 90, 90, 99, 102, 102, 104, 105, 111, 115, 118, 132, 148, 149, 181, 181, 183, 183, 183, 183, 185, 194, 231, 231, 266, 267, 269, 289, 559, 598], "ζ = 1/4*": [37, 45, 51, 53, 55, 56, 70, 73, 75, 75, 83, 87, 91, 92, 94, 101, 102, 103, 105, 107, 110, 111, 113, 116, 142, 143, 179, 179, 182, 182, 185, 189, 189, 191, 232, 232, 264, 264, 297, 299, 542, 546], "ζ = 1/2": [54, 62, 65, 65, 66, 76, 78, 79, 80, 85, 85, 89, 92, 96, 98, 100, 103, 106, 107, 109, 110, 112, 125, 126, 149, 149, 177, 177, 177, 179, 181, 181, 187, 189, 236, 237, 261, 261, 303, 304, 532, 533]}, "(ζ, ζ, 0)": {"ζ = 0": [0, 0, 0, 38, 38, 46, 46, 54, 65, 72, 73, 76, 76, 90, 90, 99, 102, 102, 104, 105, 111, 115, 118, 132, 148, 149, 181, 181, 183, 183, 183, 184, 185, 194, 231, 231, 266, 268, 269, 288, 559, 598], "ζ = 1/3*": [61, 66, 68, 71, 72, 73, 78, 81, 87, 89, 95, 96, 96, 98, 99, 100, 103, 103, 107, 107, 110, 113, 123, 123, 147, 148, 172, 172, 179, 179, 180, 182, 189, 190, 237, 237, 281, 282, 284, 284, 530, 531], "ζ = 1/2": [54, 62, 65, 65, 66, 76, 78, 79, 80, 85, 85, 89, 92, 96, 98, 100, 103, 106, 107, 109, 110, 112, 125, 126, 149, 149, 177, 177, 177, 179, 181, 181, 187, 189, 236, 237, 261, 261, 303, 304, 532, 533]}, "(0, 0, ζ)": {"ζ = 0": [0, 0, 0, 38, 38, 46, 46, 54, 65, 72, 72, 76, 76, 90, 90, 99, 102, 102, 104, 104, 106, 118, 132, 133, 149, 149, 181, 181, 183, 183, 183, 183, 184, 185, 231, 231, 266, 266, 269, 269, 598, 600], "ζ = 1/4*": [11, 11, 16, 31, 31, 44, 52, 52, 67, 67, 74, 80, 81, 88, 89, 93, 102, 102, 104, 104, 110, 117, 133, 133, 149, 149, 181, 181, 183, 183, 183, 183, 184, 185, 231, 231, 266, 266, 269, 269, 598, 599], "ζ = 1/2": [21, 21, 21, 21, 30, 30, 60, 60, 60, 60, 84, 84, 85, 85, 85, 85, 103, 103, 103, 103, 114, 114, 133, 133, 149, 149, 181, 181, 182, 182, 183, 183, 184, 184, 231, 231, 266, 266, 269, 269, 598, 598]}}, "density_of_states": {"bin_width_cm-1": 40, "percent_of_modes": [2, 20, 33, 7, 19, 5, 5, 5, 0, 0, 0, 0, 0, 4, 0]}, "mean_frequency_cm-1": 155, "mean_frequency_by_element_cm-1": {"Ba": 90, "Mn": 173, "Sb": 105, "O": 348}, "debye_temperature_of_the_mean_frequency_K": 297, "widest_gap_cm-1": 224, "branch_groups": [{"branches": 24, "range_cm-1": [0, 133], "kinetic_energy_percent": {"Ba": 47, "Sb": 42, "Mn": 10}}, {"branches": 2, "range_cm-1": [141, 150], "kinetic_energy_percent": {"Mn": 64, "Sb": 26}}, {"branches": 8, "range_cm-1": [172, 195], "kinetic_energy_percent": {"Mn": 77, "Sb": 17}}, {"branches": 2, "range_cm-1": [228, 237], "kinetic_energy_percent": {"Mn": 92}}, {"branches": 4, "range_cm-1": [261, 304], "kinetic_energy_percent": {"O": 94}}, {"branches": 2, "range_cm-1": [528, 600], "kinetic_energy_percent": {"O": 90}}], "zero_point_energy_meV_per_atom": 28.8, "vibrational_free_energy_meV_per_atom": {"50 K": 28, "100 K": 23, "200 K": 0, "298 K": -34, "600 K": -182, "1000 K": -436}, "vibrational_entropy_J_per_K_mol_atoms": {"50 K": 5.3, "100 K": 14.8, "200 K": 28.6, "298 K": 37.7, "600 K": 54.6, "1000 K": 67.2}, "isochoric_heat_capacity_J_per_K_mol_atoms": {"50 K": 9.8, "100 K": 17.3, "200 K": 22.0, "298 K": 23.4, "600 K": 24.5, "1000 K": 24.8}, "isochoric_specific_heat_at_298_K_J_per_g_K": 0.255, "mean_on_site_force_constant_N_per_m": {"Ba": 75, "Mn": 112, "Sb": 90, "O": 131}, "rms_displacement_along_one_axis_at_298_K_Å": {"Ba": 0.099, "Mn": 0.097, "Sb": 0.095, "O": 0.1}, "rms_displacement_along_one_axis_at_0_K_Å": {"Ba": 0.039, "Mn": 0.046, "Sb": 0.039, "O": 0.061}, "rms_displacement_by_axis_at_298_K_Å": {"Ba": {"c": 0.098, "perpendicular to c": 0.099}, "Mn": {"c": 0.091, "perpendicular to c": 0.1}, "Sb": {"c": 0.102, "perpendicular to c": 0.091}, "O": {"c": 0.089, "perpendicular to c": 0.105}}}, "ground_state": {"method": "r²SCAN+rVV10", "program": "dft", "energy_above_hull_meV_per_atom": 0, "magnetic_order": "antiferromagnetic"}, "notes_on_the_results": {"notes": ["The zone's boundary is listed only where a wave doubles the cell. The softest mode there has 43% of its kinetic energy on Ba, 37% on Sb and 17% on Mn, and moves the atoms mostly perpendicular to c.", "The forces are those of its calculated antiferromagnetic order at 0 K.", "The remaining notes are on the crystal's structure and ground state.", "In its magnetic order, a distortion strains the crystal by up to 0.4% and shifts atoms by up to 0.02 Å, which is averaged out in the structure that is given."]}, "run_times": {"this_property": ["r²SCAN+rVV10 single point, 63 runs (spin-polarised): from 39 s (28 atoms, 48 k-points) to 2.6 min (56 atoms, 24 k-points) on 16 vCPUs (AMD EPYC), summing to 91 min.", "PBEsol+U single point (28 atoms, 18 k-points, spin-polarised): 30 s on 4 vCPUs (AMD EPYC).", "PBEsol+U single point (28 atoms, 48 k-points, spin-polarised): 28 s on 16 vCPUs (AMD EPYC).", "PBEsol+U relaxation (28 atoms, 18 k-points, spin-polarised, 6 steps): 27 s on 16 vCPUs (AMD EPYC).", "PBEsol+U single point with band energies, 3 runs (28 atoms, 48 k-points, spin-polarised): from 33 s (bands at 15 k-points) to 73 s (bands at 56 k-points) on 16 vCPUs (AMD EPYC), summing to 2.4 min.", "PBEsol+U DFPT permittivity and Born charges with their ground state, 2 runs (28 atoms, spin-polarised): 9.2 min (30 k-points, 144-point k-mesh for the field's response in a reduced basis) and 53 min (120 k-points) on 32 vCPUs (AMD EPYC).", "phonopy, phonon spectrum and thermal properties from given force constants (14 atoms): 4 s on 4 vCPUs (Intel Xeon).", "phonopy, phonon density of states from given force constants (14 atoms): 2 s on 4 vCPUs (Intel Xeon).", "phonopy, phonon dispersion from given force constants (14 atoms): 2 s on 4 vCPUs (Intel Xeon).", "Together these used 58 vCPU-hours."]}}